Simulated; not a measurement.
{"property": "binding of a point defect to a dislocation", "host": "GaN", "host_structure": "wurtzite", "dislocation": "threading edge (a-type) dislocation", "burgers_vector": "1/3⟨11-20⟩, 3.18 Å long", "line": "[0001]", "glide_plane": "{1-100}", "form": "8 ring (rings as seen along the line), which in r²SCAN lies 0.12 eV/Å above the lowest form found", "defect": "S in place of N", "series": ["Substitutes for N, and its vacancy, at the threading edge (a-type) dislocation (8 ring) in GaN, by defect", "S in place of N at the dislocations of GaN, by dislocation"], "definition": "The defect's energy in the perfect crystal less that at its best place found at the core, each over the same cell without it, so that a positive value means attraction. The defect is defined by the atoms added and removed, and may take any shape. The main value has the Fermi level at the middle of each method's own gap, and on each side the charge that HSE06 makes stable there, among those found. The cores' own bands keep their filling.", "cell": "A periodic cell of 680 atoms, 10.4 Å long along the line, has two straight dislocations of opposite sign. Each lies 18 Å from the nearest other, and the cell was strained to cancel its mean stress, except along the line. One dislocation takes the defect.", "method": "Plane-wave PAW DFT in our DFT code, at 0 K, with no vibrations or spin–orbit coupling. Every run has a cutoff of 330 eV (the middle of its fade, and below the program's default for many elements) and Gaussian smearing of 0.01 eV. r²SCAN relaxed the structures, at its own lattice. The values in HSE06 and a dielectric-dependent r²SCAN hybrid (18.4% exact exchange, which is 1/ε∞ in r²SCAN) are single points on those. Each supercell's energy follows our DFT code's search for lower electronic states, magnetic ones included. The reference is a perfect supercell of 672 atoms with the same length along the line. Forces are under 0.02 eV/Å, at the k-point (¼, ¼, ¼). Charged cells have Kumagai and Oba's correction, with r²SCAN's static permittivity (a mean of 9.9), and the two cells are aligned by the potential at the atoms farthest from the cores. A charge counts only where our own test finds its carriers bound to the defect, and not spread through the cell or along a core. A carrier that only a hybrid's own relaxation would trap is missed.", "search": "At the core the learned potential PET-MAD made 60 relaxations, from unlike sites and from random leaps. At each charge of the main search another learned potential relaxed 40 starts. DFT relaxed 16 structures: the lowest of those and some sites picked for their strain or bonding, and at other charges its own lowest and some with a bond opened. The perfect crystal was searched likewise, with 3 in DFT.", "known_errors": "This kind of calculation missed its small check against measurements. In Si, r²SCAN binds neutral O 44% and neutral B 90% more strongly than measured, and neutral Au 53% more weakly, though measurements average over sites. A weaker check of sites, mostly against images of nitride alloys, passed with 9 of 10: in eight cases in GaN, AlN and diamond (four from one experiment) r²SCAN puts the solute on the observed side of the core, as its size alone would, and in GaN it picks the dislocation that gathers more Al, but not the one that gathers more Mg. Binding energies in other hosts, and the charge levels, are unchecked. In 15 repeats, a cell with 1.8 times the atoms changed r²SCAN's binding by 0.025 eV (3%) on average, and by up to 0.08 eV (20%) for a charged dopant in GaAs. In 5, a longer line changed it by 0.016 eV (1%) on average. In 29 random cases, two searches from different seeds, one twice as wide and neither with exchanges of atoms, gave main values within 0.05 eV in 25. For a vacancy and an interstitial in SiC they differed by 0.6 and 0.7 eV (19 and 66%). In 6 cases the energy at some charge differed by over 0.1 eV, so the other charges and the levels are less sure. On 67 bindings in 14 semiconductors, r²SCAN in VASP differed by 0.024 eV (2%) on average, and at most by 0.18 eV (43%), for Cu in InP. That leaves out five in which VASP ended in another spin state, and those in which it gave no value. In 58 tests of r²SCAN, PBEsol and RPBE on small cells, these settings gave forces within 0.5% of those at 600 eV with the default cores.", "doubts": ["Some of these results are doubtful; see the notes after them."], "charge": {"at_the_core": 1, "in_the_perfect_crystal": 1}, "binding_energy_eV": {"r²SCAN": 2.04, "HSE06": 2.02, "dielectric-dependent r²SCAN hybrid": 2.0}, "agreement": "All find attraction. They span 0.04 eV, or 2% of their mean size.", "by_charge": {"+1": {"r²SCAN at the core": "3 Ga + 1 N at 2.28–2.78 Å, 0.0 μB", "r²SCAN in the perfect crystal": "4 Ga at 2.26–2.27 Å, 0.0 μB", "binding_eV": {"r²SCAN": 2.04, "HSE06": 2.02}}, "0": {"r²SCAN at the core": "4 Ga + 1 N at 2.26–2.82 Å, 1.0 μB", "r²SCAN in the perfect crystal": "leaves electrons in a band"}, "−1": {"r²SCAN at the core": "4 Ga + 1 N at 2.23–2.77 Å, 0.0 μB", "r²SCAN in the perfect crystal": "leaves electrons in a band"}, "−2": {"r²SCAN at the core": "4 Ga + 1 N at 2.23–2.76 Å, 1.0 μB, but not stable while the clean core is neutral, so the core itself may hold these carriers", "r²SCAN in the perfect crystal": "not calculated"}, "−3": {"r²SCAN at the core": "3 Ga at 2.22–2.50 Å, 0.0 μB, but not stable while the clean core is neutral, so the core itself may hold these carriers", "r²SCAN in the perfect crystal": "not calculated"}}, "charge_levels": {"about": "Transitions between the charges that count, in eV above the perfect crystal's valence edge, so with no shallow, hydrogen-like ones. HSE06 has only the charges that r²SCAN makes stable in or near its gap, at the core or in the crystal. The core's are given only within the window in which the clean core stays neutral, as judged by the clean array's bands and by opening or forming a bond to trap two carriers, with like trials of one. Here it's narrowed by a deeper trap, which separate runs found by relaxing a guest's charged form without the guest.", "r²SCAN": {"crystal's_gap": 2.37, "in_the_perfect_crystal": "none found", "window": [0.5, 2.03], "at_the_core": {"+1/0": 1.47, "0/−1": 1.6}, "binding_eV_with_the_Fermi_level_at_the_window's_ends": [2.04, 3.03]}, "HSE06": {"crystal's_gap": 3.21, "in_the_perfect_crystal": "none found", "window": [0.65, 2.76], "at_the_core": {"+1/0": 2.09, "0/−1": 2.14}, "binding_eV_with_the_Fermi_level_at_the_window's_ends": [2.02, 3.31]}}, "by_place": {"about": "r²SCAN's binding at each unlike place that it relaxed, with the charge +1 there and in the perfect crystal. It leaves out 1 where the defect didn't hold that charge or the other dislocation changed, which may be lower.", "columns": ["x from the core's middle (Å)", "y", "the clean site's volume (% over the crystal's)", "nearest atoms", "binding (eV)"], "rows": [[-0.2, 2.3, 10.5, "3 Ga + 1 N at 2.28–2.78 Å", 2.04], [-1.8, 1.6, 14.3, "5 Ga at 2.38–2.86 Å", 1.99], [1.6, 1.6, 15.1, "5 Ga at 2.38–2.77 Å", 1.89], [0.2, 0.2, 4.4, "4 Ga + 1 N at 2.26–2.71 Å", 1.03], [13.5, -0.6, -0.8, "4 Ga at 2.25–2.26 Å", -0.13, "between the dislocations"]]}, "structures_in_r²SCAN": {"about": "Of the main states. Atoms are given in Å from the guest, with z along the line, and at the core y normal to {1-100}. The crystal's nearest neighbours are 1.95 Å apart. A Löwdin charge depends on its basis, and suits only a comparison of the two places.", "clean_core": {"period_ang": 5.18, "in_5.18_ang_of_line": {"rings_of_3_4_5_or_7_atoms": {}, "atoms_without_their_four_usual_neighbours": {"Ga bonded to 3 N": 1, "N bonded to 3 Ga": 1}}, "shortest_and_longest_bonds_ang": {"Ga–N": [1.82, 2.22]}, "least_and_greatest_bond_angle_deg": [90, 129]}, "at_the_core": {"ang_from_the_core's_middle": 2.3, "side": "away from the extra half-plane (stretched)", "clean_site's_Voronoi_volume_percent_over_the_crystal's": 10.5, "clean_site's_neighbours": {"Ga": 4}, "electron's_potential_energy_at_the_clean_site_over_the_far_atoms'_eV": -0.13, "nearest_atoms": "3 Ga + 1 N at 2.28–2.78 Å", "ang_off_its_site": 0.16, "host_atoms_that_moved_over_0.3_bonds": 5, "Lowdin_charge_e": -0.1, "moment_added_to_the_cell_muB": 0.0, "charge_correction_eV": 0.04, "atoms": ["S 0.00 0.00 0.00", "Ga -0.43 0.28 -2.22", "Ga 0.02 2.21 0.61", "Ga -2.25 -0.71 0.62", "N 0.21 -2.77 -0.13", "Ga 2.66 -0.92 0.67", "N -0.03 2.08 2.56", "Ga -0.57 0.36 3.29", "N -2.12 -0.61 2.55", "N -0.01 2.07 -2.67", "N 1.80 2.88 -0.04", "N -1.69 2.99 -0.05", "N -2.08 -0.62 -2.68"]}, "in_the_perfect_crystal": {"nearest_atoms": "4 Ga at 2.26–2.27 Å", "ang_off_its_site": 0.01, "host_atoms_that_moved_over_0.3_bonds": 0, "Lowdin_charge_e": -0.09, "moment_added_to_the_cell_muB": 0.0, "charge_correction_eV": 0.05, "atoms": ["S 0.00 0.00 0.00", "Ga -1.84 1.06 0.75", "Ga 1.84 1.06 0.75", "Ga 0.00 -2.13 0.75", "Ga 0.00 0.00 -2.27", "Ga 0.00 0.00 3.23", "N -1.62 0.94 -2.63", "N 0.00 -1.88 -2.63", "N 1.62 0.94 -2.63", "N -1.62 2.81 0.01", "N -3.24 0.00 0.01", "N 3.25 0.00 0.01", "N 1.62 -2.81 0.01", "N 1.63 2.81 0.01", "N -1.62 -2.81 0.01", "N 1.62 0.94 2.65", "N 0.00 -1.87 2.65", "N -1.62 0.94 2.65"]}}, "notes_on_the_results": {"doubts": ["With the guest replaced by N again, the dislocation relaxed up to 0.29 eV below the clean cell in r²SCAN. In every method such a fall is taken off the binding of each state whose core has changed in that way, which for the main one is 0.29 eV in r²SCAN, 0.48 eV in HSE06 and 0.88 eV in the dielectric-dependent r²SCAN hybrid. A state that is only about halfway there is unsure by the whole fall, and a level includes any difference between its two charges' falls.", "Atoms over two bonds from the defect moved by up to 0.7 Å, so the core has shifted or been rebuilt, and the value holds for one defect in each 10 Å of line."]}, "run_times": ["r²SCAN relaxation of the host alone in the dipole's cell, with a search for lower electronic states, in our DFT code (680 atoms): 1,029 s on 32 vCPUs (AMD EPYC).", "a search of a defect's sites and shapes, with the learned potential PET-MAD, 2 runs (672 to 680 atoms): 222 to 253 s each on 16 vCPUs (AMD EPYC, Intel Xeon).", "r²SCAN relaxation of the defect in the dipole's cell, with a search for lower electronic states, in our DFT code, 16 runs (680 atoms): 38 to 155 s each on one H100.", "relaxations with a learned potential, and not DFT, 8 runs (672 to 680 atoms): 5 to 40 s each on one shared H100.", "r²SCAN relaxation of the host after the guest has left, in the dipole's cell, with a search for lower electronic states, in our DFT code, 6 runs (680 atoms): 44 to 55 s each on one H100.", "HSE06 single point of the defect in the dipole's cell, with a search for lower electronic states, in our DFT code, 5 runs (680 atoms): 86 to 91 s each on one H100.", "HSE06 single point of the host alone in the dipole's cell, with a search for lower electronic states, in our DFT code (680 atoms): 77 s on one H200.", "HSE06 single point of the host after the guest has left, in the dipole's cell, with a search for lower electronic states, in our DFT code (680 atoms): 86 s on one H100.", "r²SCAN relaxation of carriers that the clean core traps, in the dipole's cell, with a search for lower electronic states, in our DFT code, 2 runs (680 atoms): 3,060 to 13,334 s each on 32 vCPUs (AMD EPYC).", "r²SCAN relaxation of carriers that the clean core traps, in the dipole's cell, with a search for lower electronic states, in our DFT code, 7 runs (680 atoms): 47 to 89 s each on one H100.", "HSE06 single point of carriers that the clean core traps, in the dipole's cell, with a search for lower electronic states, in our DFT code (680 atoms): 86 s on one H100.", "dielectric-dependent r²SCAN hybrid single point of the defect in the dipole's cell, with a search for lower electronic states, in our DFT code (680 atoms): 111 s on one H100.", "dielectric-dependent r²SCAN hybrid single point of the host alone in the dipole's cell, with a search for lower electronic states, in our DFT code (680 atoms): 110 s on one H100.", "dielectric-dependent r²SCAN hybrid single point of the host after the guest has left, in the dipole's cell, with a search for lower electronic states, in our DFT code (680 atoms): 109 s on one H100.", "r²SCAN relaxation of the host alone in the perfect supercell, with a search for lower electronic states, in our DFT code (672 atoms): 531 s on 32 vCPUs (AMD EPYC).", "r²SCAN relaxation of the defect in the perfect supercell, with a search for lower electronic states, in our DFT code, 3 runs (672 atoms): 39 to 45 s each on one H100.", "HSE06 single point of the defect in the perfect supercell, with a search for lower electronic states, in our DFT code (672 atoms): 126 s on one H100.", "HSE06 single point of the host alone in the perfect supercell, with a search for lower electronic states, in our DFT code (672 atoms): 81 s on one H100.", "dielectric-dependent r²SCAN hybrid single point of the defect in the perfect supercell, with a search for lower electronic states, in our DFT code (672 atoms): 106 s on one H100.", "dielectric-dependent r²SCAN hybrid single point of the host alone in the perfect supercell, with a search for lower electronic states, in our DFT code (672 atoms): 99 s on one H200."]}